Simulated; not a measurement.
{"material": "amorphous Al₅₁Mg₄₉ oxide", "nominal_atomic_percent": {"Al": 22.62, "Mg": 21.73, "O": 55.65}, "how_its_cells_were_made": "The learned potential PET-MAD-S 1.6 cooled 6 melts of about 97 atoms (starting temperature 2900 to 3900 K) at 65 to 86 K/ps, with its pressure corrected to DFT's, to 45% of their starting temperature, and then to 300 K in a few ps. VASP, in r²SCAN+rVV10 without spin, then relaxed each glass's atoms and volume at 0 K. Springs kept the hot anions from pairing. So fast a quench leaves more disorder than a real glass has, and the composition may really crystallise or unmix.", "cell": "Number 6 of 6. One cell's values scatter about the glass's.", "atoms_in_the_cell": {"Al": 22, "Mg": 21, "O": 54}, "structure": {"method": "A learned potential's quench, last relaxed in r²SCAN+rVV10 by our DFT code.", "cubic_cell_side_angstrom": 10.247, "positions_angstrom": {"Al": [[9.73, 9.95, 1.95], [1.01, 2.45, 2.79], [7.73, 3.86, 6.35], [5.02, 8.81, 0.78], [1.56, 6.21, 8.31], [6.59, 0.92, 8.87], [1.26, 1.53, 10.22], [2.33, 9.62, 6.02], [10.03, 7.32, 2.86], [3.01, 4.05, 10.09], [0.09, 8.55, 9.94], [8.17, 5.16, 9.0], [9.97, 7.28, 5.94], [5.1, 2.4, 6.45], [5.57, 6.61, 2.51], [2.65, 2.29, 5.18], [9.6, 0.54, 8.16], [7.58, 0.68, 5.85], [7.15, 6.59, 5.02], [2.81, 7.56, 3.84], [7.85, 1.88, 3.0], [3.82, 8.12, 8.4]], "Mg": [[5.85, 3.73, 4.23], [7.29, 9.12, 3.19], [10.21, 10.07, 4.7], [3.81, 0.83, 8.91], [3.23, 4.69, 3.04], [5.61, 8.7, 6.27], [10.13, 2.25, 5.49], [6.39, 3.8, 1.5], [2.49, 7.05, 1.08], [5.85, 3.63, 9.07], [0.98, 4.93, 5.28], [0.44, 4.8, 0.59], [6.03, 0.97, 1.37], [7.79, 8.32, 7.95], [5.78, 6.34, 9.45], [0.54, 3.5, 7.91], [8.04, 6.81, 0.87], [4.01, 5.78, 6.09], [9.03, 4.73, 3.37], [4.78, 0.16, 4.03], [8.63, 2.63, 0.28]], "O": [[3.46, 8.94, 4.81], [6.81, 2.36, 6.01], [0.49, 0.79, 2.94], [9.93, 6.33, 4.41], [7.04, 5.02, 0.14], [9.31, 8.36, 1.11], [8.17, 6.87, 9.14], [6.06, 2.12, 3.04], [5.21, 1.99, 8.14], [4.48, 4.8, 9.62], [6.5, 9.84, 4.86], [5.5, 6.88, 5.47], [9.44, 4.1, 9.44], [0.71, 1.59, 8.56], [3.23, 9.62, 7.61], [1.48, 7.75, 2.67], [9.28, 0.55, 6.47], [8.31, 1.24, 9.12], [2.93, 2.18, 10.1], [0.68, 10.14, 0.44], [5.27, 4.87, 2.72], [6.06, 7.37, 0.91], [6.83, 10.11, 7.4], [0.54, 2.72, 1.07], [3.07, 6.75, 7.62], [8.05, 0.51, 1.88], [2.39, 4.96, 1.28], [9.28, 8.88, 3.46], [1.12, 7.13, 9.77], [0.43, 6.06, 7.0], [0.89, 8.59, 5.75], [7.02, 4.57, 7.78], [9.56, 5.89, 1.85], [3.96, 7.24, 2.53], [8.58, 1.38, 4.45], [6.49, 2.36, 0.13], [3.6, 8.25, 10.15], [0.22, 3.54, 3.92], [1.78, 3.38, 6.23], [4.13, 1.33, 5.51], [2.68, 5.92, 4.57], [9.62, 9.06, 8.46], [7.1, 7.09, 3.28], [9.37, 3.58, 6.59], [5.53, 7.83, 8.14], [5.36, 9.65, 2.29], [8.22, 3.36, 2.17], [2.68, 2.76, 3.44], [5.45, 10.21, 9.94], [1.73, 4.59, 9.02], [7.47, 4.81, 4.86], [4.63, 3.93, 5.76], [8.2, 7.51, 6.13], [1.56, 0.87, 5.43]]}}, "density": {"method": "The volume that VASP's r²SCAN+rVV10 gave after the learned potential's quench.", "known_error": "It was 4% from the measured density (root mean square) in 45 oxide glasses and dense films.", "g_per_cm3": 3.04}, "thermal_conductivity": {"method": "Calculated by the harmonic theory of Allen and Feldman, in r²SCAN+rVV10 without spin, by our plane-wave PAW DFT code. That relaxed the cell's atoms again at its volume, to 0.003 eV/Å, and found its force constants by perturbation theory, at 500 eV and Γ. They were interpolated to 4×4×4 wavevectors, with the long-ranged forces of the Born charges. A mode's diffusivity sums its couplings to the others by the heat flux, and we gave that sum's delta function a Gaussian's standard deviation of 1.4 meV, which is four spacings of the lower half of the modes. The modes have Bose–Einstein statistics, and the structure is frozen at every temperature. Anharmonicity, the long free paths of sound waves, any electrons' heat and a film's interfaces are left out.", "known_error": "It usually reads low, and it failed its check on films. For about 55 bulk oxide glasses at room temperature, it gave a median 0.8 of the measured value, and 0.65 to 1.1 for eight in ten. About a quarter of those were measured as diffusivities, which we multiplied by our own heat capacities. For 19 oxide and nitride films the median was 0.8 too, but that range was 0.5 to 1.6, and it predicted the changes between one laboratory's films no better than assuming none. In–Zn and In–Ga–Zn oxides read 0.45 to 0.75, and no oxide of Hf or Zr could be checked. Other temperatures are nearly unchecked, and the cold values can be much lower still, as Si₃N₄'s was at 100 K.", "at_300_k_w_per_m_k": 1.52, "along_x_y_and_z_at_300_k_w_per_m_k": [1.37, 1.57, 1.62], "by_temperature_w_per_m_k": {"100 K": 0.618, "150 K": 0.966, "200 K": 1.22, "250 K": 1.39, "300 K": 1.52, "400 K": 1.68, "500 K": 1.76, "600 K": 1.82}}, "dielectric_response": {"method": "Perturbation theory in r²SCAN+rVV10 by our DFT code, on a shifted 2×2×2 mesh, with the ions' part from the harmonic modes at Γ. One soft mode can dominate that part in a cell.", "known_error": "These weren't themselves checked against measurements. In 356 oxide cells both constants were a median 2% above those of a method in VASP, whose static constant erred by about 25% against measured oxides. That one was 1.6 to 1.8 times too high for five of nine films with much La or Zr, and only 0.4 to 0.6 of the four highest measured constants, those of Nb₂O₅, SrTa₂O₆, LaLuO₃ and a bismuth borate.", "electronic_dielectric_constant": 2.81, "static_dielectric_constant": 9.51, "mean_born_charges_e": {"Al": 2.59, "Mg": 1.99, "O": -1.83}}, "run_times": ["r²SCAN+rVV10 relaxation, perturbation theory with a field and Allen–Feldman sums in our DFT code (97 atoms): 415 s on 16 vCPUs (AMD EPYC)."]}